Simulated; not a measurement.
{"formula": "GdRuO4", "space_group": "P-1", "property": "refractive index and optical absorption", "method": {"name": "r²SCAN by independent particles, moved to HSE06's gap, without excitons, local fields, phonons or spin–orbit coupling", "program": "dft", "known_error": "We have no test on magnets, and in our tests on 54 other crystals with direct gaps over 1.2 eV, it missed the refractive index measured below the gap by 3% on average."}, "notes": ["The onsets share the error of HSE06's gap. In our one test on a magnet of a 4d or 5d metal HSE06's gap was about 2 eV wider than the measured one, and in 44 magnetic insulators of 3d metals it missed by 0.7 eV on average.", "The remaining notes are on the crystal's structure and ground state.", "r²SCAN can choose the wrong magnetic order, or give one to a crystal that really has none."], "caution": "Some of these results are doubtful; see the notes after them.", "values": {"refractive_index_at_long_wavelengths": 2.77, "electronic_permittivity": 7.66, "refractive_index_at_589_nm": 3.46, "refractive_index_at_589_nm_by_polarisation": {"along c": 3.16, "nearly perpendicular to the bc plane": 3.52, "nearly perpendicular to the ac plane": 3.68}, "birefringence_at_long_wavelengths": 0.214, "birefringence_at_589_nm": 0.512, "abbe_number": null, "onset_of_direct_absorption_at_1_per_μm_eV": 2.01, "onset_above_band_gap_eV": 0.15, "onset_of_direct_absorption_at_10_per_μm_eV": 2.27, "direct_absorption_at_589_nm_per_μm": 1.9, "efficiency_of_an_ideal_solar_cell_0.5_μm_thick_by_direct_absorption_percent": 21.2}, "structure": {"cell": {"a": 5.374, "b": 7.442, "c": 7.483, "alpha": 79.84, "beta": 87.45, "gamma": 89.53}, "sites": [["Gd", "2i", 0.2023, 0.4014, 0.3244], ["Gd", "2i", 0.2665, 0.8954, 0.3617], ["Ru", "2i", 0.2398, 0.2979, 0.834], ["Ru", "2i", 0.2814, 0.8019, 0.836], ["O", "2i", 0.0232, 0.8759, 0.67], ["O", "2i", 0.0425, 0.3269, 0.6136], ["O", "2i", 0.0871, 0.799, 0.0557], ["O", "2i", 0.1577, 0.5535, 0.8343], ["O", "2i", 0.3694, 0.0532, 0.8273], ["O", "2i", 0.3998, 0.2929, 0.0608], ["O", "2i", 0.4733, 0.629, 0.3095], ["O", "2i", 0.4988, 0.1771, 0.3889]], "relaxed_in": "r²SCAN", "starting_structure": "a guess, made by putting other elements into another crystal's structure, and relaxing or resizing it with learned potentials"}, "ground_state": {"method": "r²SCAN", "program": "dft", "energy_above_hull_meV_per_atom": 0, "magnetic_order": "ferrimagnetic"}, "notes_on_the_results": {"notes": ["Every transition is moved up by 1.10 eV, which makes the least direct gap 1.90 eV, as in HSE06. The band gap in HSE06 is 1.86 eV, and without a phonon or the flip of a spin nothing is absorbed between the two.", "The transition across r²SCAN's least direct gap, at Γ, is weak: its Kane energy 2|p|²/m is 0.09 eV, as a mean over polarisations. The first transition at that point whose mean Kane energy is 1 eV or more lies 2.11 eV higher.", "Some polarisation reaches 1 per μm at 1.93 eV, and at 2.15 eV all of them do, a spread of 0.23 eV. The first polarisation lies at 50° from a and the last at 15° from c, 68° apart.", "Up to 9 eV, the mean ε₂, smoothed, has peaks of 8.8 at 2.8 eV, 7.6 at 4.0 eV and 5.1 at 6.1 eV.", "Light of 589 nm lies above the direct gap, so the index there is the real part of a complex one, which we haven't tested and which can change fast with the wavelength. The mean index rises by 0.2124 from 656 to 486 nm, for an Abbe number of 11.6, which doesn't count, since the crystal absorbs at or near those wavelengths.", "Sunlight (AM1.5G) offers 18.1 mA/cm² above the band gap of 1.86 eV, of which a film 500 nm thick on a mirror, with no reflection at its front, absorbs 14.8. With only the radiative loss of a perfect absorber with that gap, a film's efficiency would be 21.2%. That is as uncertain as the absorption near the edge.", "The shift exceeds the gap that it corrects, so the strength of the absorption near the edge is uncertain. Where that absorption is strong, the index is uncertain too, even at long wavelengths. In a magnet one shift for all transitions is crude, and those within an ion's own shell, which colour many such crystals, are missing. r²SCAN misplaces the f levels of Gd, so the transitions from or to them are unreliable.", "The remaining notes are on the crystal's structure and ground state.", "The crystal's relaxation began in space group P2_1/c with 24 atoms in the primitive cell, and didn't keep that symmetry.", "Without a U, the gap in r²SCAN of a compound with moments on an open d shell can be several times too narrow.", "The ground state leaves out spin–orbit coupling, which is strong on Ru, and can change or remove the moments, and with them the order and any gap."]}, "run_times": {"this_property": ["HSE06 single point with band energies (24 atoms, 24 k-points, bands at 2 k-points, spin-polarised): 96 s on 16 vCPUs (AMD EPYC).", "r²SCAN single point with independent-particle optics, 2 runs (24 atoms, 128 k-points, spin-polarised): 3.8 min (1 k-point for the optics, 99 empty bands) and 45 min (135 empty bands) on 16 vCPUs (AMD EPYC).", "Together these used 14 vCPU-hours."]}}